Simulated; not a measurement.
{"formula": "SrMgCuSi2", "space_group": "I-4m2", "property": "orbital make-up of the electronic states", "method": {"name": "r²SCAN, with Löwdin's projections of the states", "program": "our DFT code", "known_error": "In our tests on 61 crystals, our DFT code and VASP agreed within 0.05 eV on a centre and 1 point on a share nine times in ten, but another choice of orbitals often changes a share by 10 to 60% of itself, and typically moves a centre by 0.1 eV, or by 0.3 for an early metal's d and 0.7 for a metal's p."}, "notes": ["Our DFT code projects the states on free atoms' orbitals, made orthogonal by Löwdin's method, and our own script averages over energy, so counts and shares are approximate.", "A shell's centre is the mean energy of the middle 80% of its filled states, over all its element's atoms, and its marks are the means around their 10% and 90% points. Its count includes its share of the bonds, so a formally empty shell has one too.", "Energies are from the Fermi level, and states are counted down to −12 eV, or −17 for Si 3p. A shell may have gaps between its marks, so its centre is a mean and needn't be a level. Weight in a distant band can pull a mark far out, and the centre too.", "Densities of states are of both spins, and are converged to about 5%, except beside narrow peaks and in dips. Those at the Fermi level are averaged over about 0.1 eV, so beside a steep edge they take in its tail.", "The rest of the states lies in shells that aren't named, such as most elements' outer s, or in no orbital, as between the atoms. Most metals' empty p shells aren't projected on, so their neighbours' counts and shares take in part of that weight.", "The empty d shell of Sr is projected on for the shares, and not for the counts.", "The d shell of Sr is wide enough to take in part of the neighbours' states, so its weight at the Fermi level can be too high."], "structure": {"cell": {"a": 4.281, "c": 10.723}, "sites": [["Sr", "2a", 0, 0, 0], ["Mg", "2c", 0, 0.5, 0.25], ["Cu", "2d", 0, 0.5, 0.75], ["Si", "4e", 0, 0, 0.3886]], "relaxed_in": "r²SCAN", "starting_structure": "a calculated one from the Open Quantum Materials Database"}, "values": {"filled_shells": {"Cu 3d": {"electrons_per_atom": 9.8, "centre_eV": -3.04, "lower_mark_eV": -3.7, "upper_mark_eV": -2.1}, "Si 3p": {"electrons_per_atom": 3.8, "centre_eV": -2.58, "lower_mark_eV": -5.4, "upper_mark_eV": -0.7}}, "states_at_the_fermi_level_per_eV_per_atom": 0.22, "mean_states_per_eV_per_atom_in_ranges_from_the_fermi_level": {"−1.5 to 0 eV": 0.43, "−0.3 to 0 eV": 0.25, "0 to 0.3 eV": 0.21, "0 to 1.5 eV": 0.25}, "shares_at_the_fermi_level_percent": {"Si 3p": 61, "Sr 4d": 17, "Cu 3d": 9, "the rest": 13}, "states_at_the_fermi_level_per_eV_per_atom_of_its_element": {"Sr 4d": 0.19, "Cu 3d": 0.096, "Si 3p": 0.34}}, "ground_state": {"method": "r²SCAN", "program": "our DFT code", "energy_above_hull_meV_per_atom": 68, "magnetic_order": "none"}, "notes_on_the_results": {"notes": ["Within 1.5 eV of the Fermi level the density of states, per eV and atom and averaged over about 0.1 eV, is highest (0.79) at −1.35 eV. Within 1.5 eV of the Fermi level it is lowest (0.14) at +0.70 eV."]}, "run_times": {"this_property": ["Our DFT code, r²SCAN single point with density of states, 2 runs (5 atoms, 9×9×9 k-mesh, 17×17×17 k-mesh for the density of states): 44 to 58 s each on 4 vCPUs (AMD EPYC).", "Of these, the runs added for the analysis of the shells (methods run: r²SCAN) used 2.9 vCPU-minutes.", "Of these, the runs added for the analysis of the Fermi level (methods run: r²SCAN) used 3.9 vCPU-minutes.", "A calculation may also rest on runs that weren't added for it."]}}